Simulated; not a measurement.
{"formula": "C4H12Cu3N20", "space_group": "P-1", "property": "relaxed structure and formation energy", "method": {"name": "r²SCAN+rVV10", "program": "dft", "known_error": "On molecular and organic crystals with hydrogen in our tests, none with a Hubbard U, it put 14 formation energies 0.1 eV per atom below their measured enthalpies, and made volumes 5% too small, on average. Its competing phases and elements may have used any of our builds. Put on one zero, their energies agreed within 0.13 meV per atom in nine of ten, but about one magnetic run in fifty ended in another state."}, "notes": ["The hull is built from a list of measured and predicted phases of these elements, in the same method. Most of those were relaxed by a learned potential and then loosely by DFT, which in a few left the potential's cell as it was.", "In our tests the cohesive energies of 22 transition metals missed by 0.4 eV per atom on average, and a compound carries its elements' errors in proportion.", "The formation energy leaves out zero-point energy, which matters with so much hydrogen, and in our tests those of compounds rich in N–H bonds lay 0.06 to 0.19 eV per atom below their measured enthalpies.", "An organic compound can lie far above the hull and still keep, since its bonds change only over high barriers.", "The groups are judged by their atoms' distances, and leave out bonds to metals.", "A label such as Cu1 counts that element's sites, in the structure's order.", "The formation energy is relative to fcc Cu, graphite, N₂ molecules and H₂ molecules.", "Our list of phases has no other structure of this formula, so none was compared.", "r²SCAN makes azides too stable beside N₂. In our tests without dispersion, 11 metal azides all came out below their measured formation enthalpies (Gray and Waddington, 1956, Proc. R. Soc. Lond. A 235, 106), by 0.5 to 1.1 eV for each N₃ group. So an azide can seem stable though the real one would release energy by giving off N₂.", "Without a U, the gap in r²SCAN+rVV10 of a compound with moments on an open d shell can be several times too narrow.", "r²SCAN+rVV10 can choose the wrong magnetic order, or give one to a crystal that really has none."], "caution": "Some of these results are doubtful; see the notes after them.", "structure": {"cell": {"a": 8.387, "b": 10.342, "c": 11.311, "alpha": 104.28, "beta": 106.37, "gamma": 112.49}, "sites": [["Cu", "2i", 0.0173, 0.3171, 0.2983], ["Cu", "2i", 0.133, 0.4204, 0.0735], ["Cu", "2i", 0.2502, 0.5848, 0.8977], ["C", "2i", 0.0486, 0.0553, 0.3267], ["C", "2i", 0.0816, 0.9202, 0.6119], ["C", "2i", 0.2992, 0.8188, 0.6183], ["C", "2i", 0.3226, 0.975, 0.825], ["N", "2i", 0.0256, 0.4125, 0.8889], ["N", "2i", 0.086, 0.7002, 0.2136], ["N", "2i", 0.114, 0.7403, 0.9447], ["N", "2i", 0.1048, 0.5496, 0.7049], ["N", "2i", 0.1533, 0.503, 0.621], ["N", "2i", 0.1497, 0.1927, 0.3037], ["N", "2i", 0.1961, 0.8034, 0.3115], ["N", "2i", 0.1795, 0.8629, 0.0341], ["N", "2i", 0.1898, 0.8598, 0.6874], ["N", "2i", 0.2, 0.4562, 0.5414], ["N", "2i", 0.2315, 0.4665, 0.27], ["N", "2i", 0.2127, 0.2375, 0.0153], ["N", "2i", 0.2421, 0.9809, 0.1175], ["N", "2i", 0.3256, 0.3475, 0.7904], ["N", "2i", 0.3685, 0.5811, 0.3585], ["N", "2i", 0.362, 0.5993, 0.0875], ["N", "2i", 0.3683, 0.259, 0.0577], ["N", "2i", 0.4789, 0.73, 0.8982], ["N", "2i", 0.4994, 0.6894, 0.4433], ["N", "2i", 0.478, 0.3749, 0.8515], ["H", "2i", -0.0006, 0.8361, 0.5079], ["H", "2i", 0.0308, 0.0435, 0.7691], ["H", "2i", 0.1501, 0.0346, 0.3929], ["H", "2i", 0.1815, 0.0273, 0.613], ["H", "2i", 0.1742, 0.1629, 0.2205], ["H", "2i", 0.2029, 0.7288, 0.5186], ["H", "2i", 0.2446, 1.005, 0.8788], ["H", "2i", 0.2796, 0.263, 0.3832], ["H", "2i", 0.3849, 0.7818, 0.678], ["H", "2i", 0.3941, 0.9181, 0.6071], ["H", "2i", 0.4008, 0.9276, 0.8769], ["H", "2i", 0.4235, 0.0778, 0.8211]], "relaxed_in": "r²SCAN+rVV10", "before_relaxation": {"source": "a measured one from the Crystallography Open Database", "space_group": "P-1", "cell": {"a": 8.56, "b": 10.625, "c": 11.48, "alpha": 103.61, "beta": 106.75, "gamma": 111.43}, "sites": [["Cu", "2i", 0.0128, 0.3122, 0.2917], ["Cu", "2i", 0.1329, 0.4212, 0.0752], ["Cu", "2i", 0.2545, 0.589, 0.904], ["C", "2i", 0.0581, 0.0629, 0.326], ["C", "2i", 0.0712, 0.9155, 0.615], ["C", "2i", 0.2873, 0.819, 0.6189], ["C", "2i", 0.3136, 0.969, 0.8219], ["N", "2i", 0.0397, 0.4177, 0.8928], ["N", "2i", 0.0651, 0.6893, 0.2088], ["N", "2i", 0.1042, 0.7349, 0.9453], ["N", "2i", 0.1199, 0.5652, 0.7162], ["N", "2i", 0.1523, 0.5088, 0.6278], ["N", "2i", 0.1544, 0.1994, 0.3064], ["N", "2i", 0.1648, 0.7864, 0.3042], ["N", "2i", 0.1709, 0.8546, 0.0323], ["N", "2i", 0.1793, 0.8568, 0.6891], ["N", "2i", 0.1847, 0.4576, 0.5447], ["N", "2i", 0.2187, 0.4623, 0.2678], ["N", "2i", 0.224, 0.2383, 0.0231], ["N", "2i", 0.2348, 0.9674, 0.114], ["N", "2i", 0.3391, 0.3396, 0.7851], ["N", "2i", 0.3539, 0.5663, 0.3569], ["N", "2i", 0.355, 0.5903, 0.0861], ["N", "2i", 0.3738, 0.2578, 0.0555], ["N", "2i", 0.4796, 0.7349, 0.9135], ["N", "2i", 0.482, 0.6636, 0.4408], ["N", "2i", 0.488, 0.3753, 0.8485], ["H", "2i", 0.0007, 0.8481, 0.5238], ["H", "2i", 0.0106, 0.0201, 0.7575], ["H", "2i", 0.1467, 0.0448, 0.3848], ["H", "2i", 0.1541, 0.0082, 0.6174], ["H", "2i", 0.173, 0.176, 0.2327], ["H", "2i", 0.2046, 0.7463, 0.5322], ["H", "2i", 0.2488, 0.9978, 0.8696], ["H", "2i", 0.2655, 0.2562, 0.3746], ["H", "2i", 0.3582, 0.7812, 0.6668], ["H", "2i", 0.3686, 0.9051, 0.6126], ["H", "2i", 0.3824, 0.929, 0.8685], ["H", "2i", 0.3964, 0.0527, 0.8136]]}}, "values": {"formation_energy_eV_per_atom": 0.218, "energy_above_hull_meV_per_atom": 399, "cohesive_energy_eV_per_atom": 4.07, "band_gap_eV": 0.79, "gap_is_direct": false, "least_direct_gap_eV": 0.81, "density_g_per_cm3": 2.21, "volume_Å3_per_atom": 10.22, "magnetic_order": "ferromagnetic", "kind_of_order_is_decided_in_this_method": false, "net_moment_μB_per_formula_unit": 3.0, "covalent_groups_of_non_metals_per_formula_unit": {"C4H12N2": 1, "N3": 6}, "dimensions_of_bonding": 2, "is_polar": false, "nearest_neighbours_Å": {"N–H": 1.02, "C–H": 1.09, "N–N": 1.14, "C–N": 1.47, "Cu–N": 1.93}, "neighbours": {"Cu1": "6 N (4 at 2.00 to 2.06 and 2 at 2.44 to 2.47 Å) [CuN₆ octahedron, uneven bonds, angles 75 to 103°; 2 more N at 2.88 to 2.90 Å]", "Cu2": "6 N (5 at 1.99 to 2.25 and 1 at 2.58 Å) [1 more N at 2.74 Å]", "Cu3": "5 N (4 at 1.93 to 2.04 and 1 at 2.35 Å) [CuN₅ square pyramid; 4 more N at 2.80 to 2.84 Å]", "C1 and C2": "2 H at 1.09 to 1.10 Å (107 to 108° apart), 1 N at 1.48 Å and 1 C at 1.51 Å (N–C–C 108 to 110°)", "C3 and C4": "3 H at 1.09 to 1.10 Å and 1 N at 1.47 to 1.48 Å", "N1": "1 N at 1.21 Å and 3 Cu (2 at 1.99 and 1 at 2.58 Å)", "N2, N5, N8, N15, N17 and N20": "2 N at 1.14 to 1.21 Å (175 to 179° apart)", "N3": "1 N at 1.21 Å and 3 Cu (1 at 2.01, 1 at 2.35 and 1 at 2.47 Å)", "N4, N11 and N16": "1 N at 1.20 to 1.21 Å and 2 Cu at 2.00 to 2.04 Å", "N6": "2 H at 1.02 Å (107° apart), 1 C at 1.48 Å and 1 Cu at 2.00 Å (C–N–Cu 112°)", "N7, N13, N14 and N19": "1 N at 1.14 to 1.15 Å", "N9": "3 C (1 at 1.47 and 2 at 1.48 Å) and 1 Cu at 2.06 Å", "N10 and N12": "1 N at 1.15 to 1.16 Å and 1 Cu at 2.25 to 2.44 Å (N–N–Cu 123 to 129°)", "N18": "1 N at 1.18 Å and 1 Cu at 1.93 Å (N–N–Cu 126°)", "H1, H2, H3, H4, H6, H7, H9, H10, H11 and H12": "1 C at 1.09 to 1.10 Å", "H5": "1 N at 1.02 Å, facing 1 N at 2.31 Å (N–H···N 136°)", "H8": "1 N at 1.02 Å, facing 1 N at 2.07 Å (N–H···N 153°)"}, "shortest_distances_of_other_pairs_Å": {"Cu–Cu": 3.05}, "lowest_mixture_of_other_formulas": [{"formula": "C3H6N6", "space_group": "P2_1/c", "share_of_atoms": 0.513, "formation_energy_eV_per_atom": -0.23}, {"formula": "N2", "space_group": "P4_2/mnm", "share_of_atoms": 0.274, "formation_energy_eV_per_atom": -0.047, "structure_is_from": "the Materials Project"}, {"formula": "NH3", "space_group": "P2_13", "share_of_atoms": 0.137, "formation_energy_eV_per_atom": -0.365, "structure_is_from": "the Materials Project"}, {"formula": "Cu", "share_of_atoms": 0.077}], "energy_above_that_mixture_meV_per_atom": 399}, "measured": ["Measured at 298 K: a = 8.560 Å, b = 10.625 Å, c = 11.480 Å, α = 103.61°, β = 106.75° and γ = 111.43° (Chakraborty et al., Dalton transactions, 2013; COD 7021600). The relaxed volume is 7.3% smaller. In the measured cell, the relaxed fractional coordinates put every atom within 0.28 Å of its measured place.", "Measured: volume 11.12 Å³/atom (296 K, diffraction).", "Measured: volume 11.03 Å³/atom (298 K, diffraction)."], "notes_on_the_results": {"notes": ["DFT reaches this structure both by itself and after a learned potential has taken the relaxation's first steps. No distortion of lower symmetry was looked for, except any that an order of spins or orbitals brings, so the crystal may be unstable against one.", "Another state ties with parallel spins, which are shown by convention.", "Its volume ends 7% smaller than in the measured structure from which it began. The calculation leaves out thermal and zero-point expansion.", "Through its 6 N, Cu1 shares edges with 2 Cu. Through its 6 N, Cu2 shares edges with 4 Cu. Through its 5 N, Cu3 shares edges with 3 Cu. That count leaves out C.", "The strongest bonds, judged by their lengths, form layers, and the shortest contact between those is N–H at 2.31 Å. Between atoms other than H it is N–N at 2.98 Å.", "The magnetic order is undecided, since the lowest states are too close to rank with confidence.", "The gap depends on the order: in r²SCAN+rVV10 and on the same k-points, another state, with opposed spins and no net moment, has a gap that is 0.13 eV wider.", "The band gap is indirect, from the zone-boundary point k = (0.5, 0, −0.5) to the zone-boundary point k = (0.5, −0.5, 0). Both edges of the gap belong to the minority spin. The least direct gap within one spin lies at the zone-boundary point k = (0.5, −0.5, 0). Here k is in the reciprocal axes of the conventional cell."]}, "run_times": {"relaxation_and_ground_state": ["The learned potential PET-MAD, first guess at the structure, which DFT may not use (78 atoms): 26 s on 4 vCPUs (Intel Xeon).", "r²SCAN+rVV10 single point, 54 runs: from 13 s (78 atoms, 18 k-points, light settings) to 1.8 min (78 atoms, 64 k-points, spin-polarised) on 16 vCPUs (AMD EPYC), summing to 29 min.", "r²SCAN+rVV10 relaxation, 12 runs (spin-polarised): from 62 s (78 atoms, 60 k-points, 2 steps) to 6.6 min (156 atoms, 18 k-points, 12 steps) on 16 vCPUs (AMD EPYC), summing to 33 min.", "r²SCAN+rVV10 single point with band energies, 2 runs (78 atoms, 64 k-points, spin-polarised): 2.2 min (bands at 75 k-points) and 3.2 min (bands at 144 k-points) on 16 vCPUs (AMD EPYC).", "Together these used 18 vCPU-hours."]}}